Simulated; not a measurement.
{"material": "amorphous SiO₂/largely crystalline HfO₂ with an oxide layer of 75% Y and 25% Ti", "family": "dipole layers between amorphous silica and largely crystalline hafnia", "design": {"dopant": "Ti", "codopant": "Y", "share": 75}, "added_cations_1e14_per_cm2": {"Ti": 1.81, "Y": 5.44}, "method": "Learned potentials made this structure. NEP89 quenched the two films, and PET-MAD relaxed them, and then, with every mass set to 25 u, melted the middle of the stack at 5000 K, held it at 3200 K for 4.5 ps, cooled it to 1400 K in 9 ps and then to 100 K, and relaxed it. r²SCAN at 500 eV (PAW, Γ point, dipole correction) then relaxed it for up to 12 steps, towards 0.12 eV/Å. Atoms tagged 0 stayed where the potentials put them, and those tagged 2 moved as one body. The undoped stacks' and crystalline oxides' values were calculated beforehand in the DFT code, with the same PAW files. A threshold shift is the vacuum step of a blank, which is the same stack with a layer of HfO₂, less this stack's.", "check_against_measurements": "This method missed its check: for six elements, differences between mean shifts were 0.32 V off, where 0.25 was allowed and predicting no change gives 0.44. That supports a large change's direction, and not its size. The other quantities are unchecked. Measured with Ti alone, in other stacks: about +0.25 V for 1 nm of its oxide (Maeng et al., Applied Physics Letters 96, 082905, 2010). Measured with Y alone, in other stacks: −0.14 V for 0.1 nm of its oxide, and −0.22 V for 0.7 nm (Zheng et al., IEEE Transactions on Electron Devices, 2022).", "limits": "There is no silicon channel, gate metal or fixed charge, and the layer was put at the interface by hand. The potentials have no explicit long-range electrostatics. PET-MAD's energies favour large dipoles more than r²SCAN's do, so it probably exaggerates differences between layers. The slab's free faces can set its gap. The melt's height is fixed by an assumed volume for each oxide, which the added thickness mostly repeats.", "note": "This is one small glass. Its step scatters from glass to glass by 0.6 to 1.2 V, depending on the layer, so only the mean of many is a prediction. A state's shares are as the DFT code divides it among the atoms, and another division would give other shares.", "zero_of_the_shifts": "The blank only adds HfO₂ to HfO₂, which should shift nothing, yet its vacuum step lies 0.26 ± 0.05 V from that of the stack with no layer, for an unknown cause. So the zero of these shifts is unsure by about that much, and those from the blank were mostly more negative than the measured ones. This layer's mean shift is negative from the blank and positive from the stack with no layer, so the calculation doesn't show which way it moves a threshold.", "threshold_shift_of_all_cells_V": {"mean": -0.217, "standard_error": 0.07, "cells": 128, "mean_from_the_stack_with_no_layer": 0.047}, "r2SCAN": {"vacuum_step_hafnia_less_silica_eV": -0.125, "slab_gap_eV": 3.891, "highest_filled_state_shares": {"O": 0.93, "Si": 0.0, "Hf": 0.01, "Y": 0.05, "Ti": 0.01}, "lowest_empty_state_shares": {"O": 0.2, "Si": 0.0, "Hf": 0.04, "Y": 0.01, "Ti": 0.75}, "threshold_shift_V": -1.736, "largest_force_left_eV_per_angstrom": 0.089, "dopants": {"Ti": {"effective_coordination_number": 4.26, "oxygen_bond_angstrom": 1.86, "share_of_its_oxygens_on_Si": 0.0, "share_of_its_oxygens_on_Hf": 0.9}, "Y": {"effective_coordination_number": 4.83, "oxygen_bond_angstrom": 2.243, "share_of_its_oxygens_on_Si": 0.05, "share_of_its_oxygens_on_Hf": 0.8}}, "Si_O_Si_bridges": 47, "oxygens_on_one_Si": 2, "O_O_bonds": 0}, "structure_from_the_learned_potentials": {"cell_angstrom": [10.5, 10.5, 29.0], "elements": "O O O O Si O Si O O O O O Si O O Si Si Si O Si Si O O O Si O Si O O Si O O O Si O O O O O Si Si O O Si O O O O O Si Si O O O O O O Si Si O Si O O O Si Si O O Si O O Si O Hf Hf O O O O O O O O O O O O Hf O O Hf Hf O O O Hf Hf O O Hf O Hf Hf O Hf Hf Hf Hf O O Hf O Hf O O O O O O O O O O Hf O O O O Hf Hf Hf Hf O O O O Hf O Hf O O Hf O O Y Y Y O Y Ti O O Ti O O Y O O O O Y O O O O", "tags": "010011110010000101000110111100010010000011101100100010111111000110101101212112222211122112221222111211121121112222121111211121222112122222212111111111111111111111111", "positions_angstrom": [[7.958, 3.794, 7.557], [6.01, 8.561, 10.046], [5.118, 6.359, 5.257], [9.864, 5.05, 6.006], [2.884, 9.772, 9.442], [0.788, 2.788, 9.675], [3.238, 4.548, 11.011], [6.099, 10.068, 12.207], [9.252, 0.925, 7.708], [0.346, 1.408, 5.575], [4.785, 4.267, 11.6], [6.62, 9.999, 7.571], [1.799, 3.466, 8.519], [5.679, 4.941, 7.345], [5.818, 0.955, 5.398], [0.019, 7.735, 11.92], [1.825, 1.175, 6.253], [5.837, 8.566, 11.683], [1.164, 7.209, 6.464], [4.845, 2.131, 5.948], [5.746, 4.946, 5.713], [6.418, 3.731, 9.616], [6.579, 2.243, 11.697], [1.703, 10.051, 6.258], [1.018, 1.285, 10.231], [4.43, 7.909, 12.351], [7.959, 6.362, 11.655], [7.299, 4.878, 11.882], [5.318, 7.782, 7.586], [0.31, 5.913, 7.038], [3.46, 8.271, 5.912], [2.231, 4.123, 12.161], [8.858, 8.914, 8.737], [5.643, 9.071, 8.52], [2.802, 8.858, 10.746], [2.117, 8.838, 8.337], [7.311, 4.863, 5.248], [4.976, 3.59, 5.196], [1.847, 2.175, 7.541], [2.095, 8.552, 6.738], [9.339, 7.463, 9.285], [9.877, 9.2, 12.262], [8.62, 0.354, 10.404], [9.296, 1.217, 6.078], [9.417, 6.593, 12.377], [3.06, 3.91, 9.482], [4.357, 10.012, 8.838], [9.771, 6.56, 8.063], [8.156, 6.681, 10.078], [6.4, 3.652, 8.029], [5.002, 7.804, 5.986], [8.697, 2.614, 5.502], [0.086, 7.644, 10.297], [8.28, 0.032, 5.529], [2.549, 0.77, 10.059], [8.345, 0.741, 12.924], [3.204, 6.181, 10.796], [9.308, 10.443, 8.976], [6.72, 1.006, 12.766], [1.404, 9.376, 14.573], [6.719, 10.214, 5.933], [3.318, 1.574, 5.675], [5.481, 2.404, 7.458], [0.369, 0.065, 9.36], [9.416, 0.216, 11.846], [8.514, 4.124, 6.06], [0.328, 1.09, 11.727], [6.064, 8.851, 5.309], [6.279, 3.742, 11.209], [6.896, 7.447, 12.275], [1.253, 4.799, 7.77], [2.966, 7.537, 11.622], [6.297, 2.428, 21.98], [8.825, 9.279, 19.59], [7.762, 2.426, 23.373], [10.175, 6.018, 18.227], [5.69, 7.427, 15.606], [1.044, 5.929, 21.983], [1.044, 9.433, 21.98], [1.047, 2.432, 21.99], [9.02, 9.442, 21.782], [3.808, 7.682, 23.739], [3.223, 6.171, 14.597], [7.834, 0.538, 19.358], [2.792, 0.298, 19.006], [6.614, 4.174, 23.802], [3.771, 9.443, 21.783], [0.986, 0.853, 18.497], [0.509, 4.414, 16.439], [3.806, 4.18, 23.75], [5.184, 7.677, 22.273], [7.766, 5.925, 23.372], [8.5, 4.149, 15.77], [1.369, 7.681, 23.792], [9.022, 2.429, 21.79], [5.178, 0.679, 22.272], [6.317, 7.654, 17.46], [9.607, 7.075, 15.466], [8.834, 0.628, 15.949], [10.428, 0.682, 22.275], [5.06, 0.673, 20.147], [4.022, 6.063, 19.654], [4.123, 9.396, 19.602], [6.619, 7.676, 23.798], [4.781, 1.921, 15.608], [9.69, 2.496, 15.999], [7.766, 9.43, 23.369], [3.994, 2.284, 19.474], [10.26, 0.814, 20.142], [3.088, 2.796, 14.844], [2.516, 5.929, 23.369], [6.294, 9.428, 21.983], [2.515, 2.43, 23.377], [9.054, 4.18, 23.746], [10.207, 4.197, 20.116], [1.362, 0.678, 23.801], [4.702, 2.618, 17.679], [2.073, 2.706, 18.997], [1.658, 8.042, 16.875], [7.652, 7.639, 19.651], [9.053, 0.678, 23.747], [5.238, 5.998, 18.092], [2.679, 7.933, 19.77], [8.665, 5.936, 19.678], [6.611, 0.679, 23.798], [5.564, 3.982, 15.46], [3.804, 0.682, 23.746], [1.366, 4.182, 23.804], [10.431, 7.681, 22.27], [8.7, 2.419, 19.6], [1.134, 7.536, 18.679], [10.43, 4.178, 22.278], [7.652, 4.191, 19.597], [9.021, 5.931, 21.786], [9.058, 7.682, 23.739], [3.774, 5.926, 21.786], [2.515, 9.433, 23.367], [3.771, 2.434, 21.791], [5.178, 4.175, 22.277], [0.279, 2.644, 14.389], [6.295, 5.924, 21.987], [0.89, 4.224, 18.453], [5.127, 7.679, 20.222], [4.677, 4.145, 20.092], [5.232, 5.745, 14.318], [3.337, 8.526, 15.594], [1.818, 4.413, 14.316], [5.947, 0.518, 16.655], [10.327, 9.158, 15.961], [7.513, 0.506, 17.302], [10.184, 7.646, 20.183], [3.672, 0.21, 15.296], [9.344, 5.658, 16.432], [2.246, 5.66, 18.748], [4.649, 8.771, 17.769], [1.815, 0.986, 14.451], [7.794, 6.049, 17.51], [7.735, 2.37, 17.695], [7.873, 9.104, 17.593], [0.886, 0.932, 16.49], [6.448, 4.156, 17.455], [1.535, 7.424, 12.445], [0.005, 9.423, 18.322], [10.151, 2.512, 18.114], [6.014, 1.475, 14.089]]}, "structure_after_r2SCAN": {"cell_angstrom": [10.5, 10.5, 29.0], "elements": "O O O O Si O Si O O O O O Si O O Si Si Si O Si Si O O O Si O Si O O Si O O O Si O O O O O Si Si O O Si O O O O O Si Si O O O O O O Si Si O Si O O O Si Si O O Si O O Si O Hf Hf O O O O O O O O O O O O Hf O O Hf Hf O O O Hf Hf O O Hf O Hf Hf O Hf Hf Hf Hf O O Hf O Hf O O O O O O O O O O Hf O O O O Hf Hf Hf Hf O O O O Hf O Hf O O Hf O O Y Y Y O Y Ti O O Ti O O Y O O O O Y O O O O", "tags": "010011110010000101000110111100010010000011101100100010111111000110101101212112222211122112221222111211121121112222121111211121222112122222212111111111111111111111111", "positions_angstrom": [[7.958, 3.794, 7.557], [6.036, 8.576, 10.032], [5.118, 6.359, 5.257], [9.864, 5.05, 6.006], [2.885, 9.762, 9.45], [0.798, 2.789, 9.668], [3.277, 4.571, 10.947], [6.161, 10.088, 12.179], [9.252, 0.925, 7.708], [0.346, 1.408, 5.575], [4.794, 4.23, 11.568], [6.62, 9.999, 7.571], [1.799, 3.466, 8.519], [5.679, 4.941, 7.345], [5.818, 0.955, 5.398], [0.025, 7.707, 11.907], [1.825, 1.175, 6.253], [5.867, 8.592, 11.665], [1.164, 7.209, 6.464], [4.845, 2.131, 5.948], [5.746, 4.946, 5.713], [6.427, 3.794, 9.596], [6.644, 2.221, 11.552], [1.703, 10.051, 6.258], [1.044, 1.282, 10.205], [4.446, 8.005, 12.324], [7.961, 6.353, 11.627], [7.286, 4.881, 11.874], [5.318, 7.782, 7.586], [0.31, 5.913, 7.038], [3.46, 8.271, 5.912], [2.21, 4.133, 12.016], [8.858, 8.914, 8.737], [5.643, 9.071, 8.52], [2.754, 8.86, 10.755], [2.117, 8.838, 8.337], [7.311, 4.863, 5.248], [4.976, 3.59, 5.196], [1.847, 2.175, 7.541], [2.095, 8.552, 6.738], [9.333, 7.461, 9.282], [9.87, 9.17, 12.244], [8.666, 0.356, 10.388], [9.296, 1.217, 6.078], [9.416, 6.562, 12.335], [3.091, 3.931, 9.418], [4.357, 10.012, 8.838], [9.771, 6.56, 8.063], [8.142, 6.673, 10.051], [6.4, 3.652, 8.029], [5.002, 7.804, 5.986], [8.697, 2.614, 5.502], [0.083, 7.642, 10.283], [8.28, 0.032, 5.529], [2.574, 0.779, 10.034], [8.408, 0.771, 12.872], [3.303, 6.213, 10.775], [9.333, 10.435, 8.966], [6.797, 1.038, 12.68], [1.534, 9.496, 14.261], [6.719, 10.214, 5.933], [3.318, 1.574, 5.675], [5.481, 2.404, 7.458], [0.401, 0.07, 9.313], [9.466, 0.197, 11.822], [8.514, 4.124, 6.06], [0.384, 1.044, 11.696], [6.064, 8.851, 5.309], [6.294, 3.736, 11.181], [6.894, 7.436, 12.241], [1.253, 4.799, 7.77], [2.986, 7.539, 11.634], [6.452, 2.532, 21.682], [8.976, 9.373, 19.305], [7.917, 2.53, 23.075], [10.31, 6.121, 17.928], [5.849, 7.534, 15.346], [1.199, 6.033, 21.685], [1.199, 9.537, 21.682], [1.202, 2.536, 21.692], [9.175, 9.546, 21.484], [3.963, 7.786, 23.441], [3.351, 6.263, 14.307], [7.989, 0.646, 19.085], [2.932, 0.409, 18.722], [6.769, 4.278, 23.504], [3.926, 9.547, 21.486], [1.127, 0.962, 18.204], [0.639, 4.523, 16.162], [3.961, 4.284, 23.452], [5.339, 7.781, 21.975], [7.922, 6.029, 23.074], [8.664, 4.275, 15.44], [1.524, 7.785, 23.494], [9.177, 2.533, 21.493], [5.333, 0.783, 21.974], [6.449, 7.763, 17.201], [9.75, 7.206, 15.2], [8.961, 0.719, 15.693], [10.583, 0.786, 21.977], [5.201, 0.767, 19.855], [4.142, 6.174, 19.365], [4.248, 9.5, 19.308], [6.774, 7.78, 23.5], [4.862, 2.043, 15.455], [9.795, 2.594, 15.729], [7.922, 9.534, 23.071], [4.095, 2.371, 19.248], [10.411, 0.932, 19.845], [3.186, 2.925, 14.688], [2.671, 6.033, 23.071], [6.449, 9.532, 21.685], [2.67, 2.534, 23.079], [9.209, 4.284, 23.448], [10.363, 4.31, 19.827], [1.518, 0.783, 23.503], [4.834, 2.707, 17.468], [2.203, 2.807, 18.71], [1.82, 8.183, 16.589], [7.808, 7.736, 19.391], [9.208, 0.782, 23.449], [5.351, 6.113, 17.805], [2.809, 8.024, 19.482], [8.823, 6.04, 19.4], [6.766, 0.783, 23.5], [5.699, 4.074, 15.29], [3.96, 0.786, 23.448], [1.521, 4.287, 23.506], [10.586, 7.786, 21.972], [8.86, 2.517, 19.318], [1.279, 7.631, 18.37], [10.585, 4.282, 21.98], [7.811, 4.292, 19.327], [9.176, 6.035, 21.488], [9.214, 7.787, 23.441], [3.929, 6.03, 21.488], [2.67, 9.537, 23.069], [3.926, 2.538, 21.493], [5.334, 4.279, 21.979], [0.393, 2.726, 14.137], [6.45, 6.028, 21.689], [1.031, 4.328, 18.168], [5.268, 7.787, 19.912], [4.824, 4.252, 19.789], [5.366, 5.809, 14.138], [3.504, 8.66, 15.327], [1.905, 4.529, 14.17], [6.054, 0.6, 16.444], [10.484, 9.296, 15.691], [7.638, 0.61, 17.044], [10.341, 7.749, 19.883], [3.801, 0.326, 15.043], [9.456, 5.776, 16.148], [2.392, 5.766, 18.419], [4.769, 8.868, 17.472], [1.954, 1.104, 14.177], [7.916, 6.149, 17.235], [7.882, 2.481, 17.404], [7.998, 9.204, 17.337], [1.01, 1.007, 16.205], [6.533, 4.257, 17.302], [1.534, 7.352, 12.404], [0.15, 9.526, 18.038], [10.297, 2.621, 17.82], [6.118, 1.614, 13.957]]}, "run_times": ["melt and quench of 2 cells with the learned potential PET-MAD, 64 runs (165 atoms): 2,120 to 9,281 s each on 4 vCPUs (AMD EPYC, Intel Xeon).", "r²SCAN relaxation, 128 runs (165 atoms): 113 to 1,138 s each on 16 vCPUs (AMD EPYC, Intel Xeon).", "HSE06 single point, 4 runs (165 atoms): 720 to 931 s each on 16 vCPUs (Intel Xeon)."]}